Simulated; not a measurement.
{"formula": "Bi2GaO5", "space_group": "C2/c", "property": "Bader charges", "method": {"name": "r²SCAN, with Bader's analysis of the density", "program": "our DFT code", "known_error": "In our tests on over 100 crystals, our DFT code's and VASP's mean charges of an element differed by 0.01 e in the median, and by about 0.3 e at most, in perchlorates, where our DFT code's match a calculation with all the electrons."}, "notes": ["Sites are numbered by element in the order of the structure's list, and are given only where an element's atoms differ by 0.05 e or more.", "A Bader charge is not an oxidation state: in a salt it's usually smaller, and in an alloy it also counts how the atoms share the space.", "Our own script averages the atoms' charges, and gives any maximum of the density on a bond between two like atoms of a non-metal or metalloid to those atoms.", "Electrons between the atoms, as in an electride, count as an atom's unless the density has a maximum there.", "The values leave out spin–orbit coupling."], "caution": "The crystal's structure or ground state is in some doubt; see the notes after the results.", "values": {"mean_charges_e": {"Bi": 2.11, "Ga": 1.93, "O": -1.23}, "charges_of_unlike_sites_e": {"Bi1": 1.98, "Bi2": 2.24, "O1": -1.17, "O2": -1.29, "O3": -1.27, "O4": -1.26, "O5": -1.17}, "mean_basin_volumes_Å3": {"Bi": 18.1, "Ga": 9.2, "O": 15.7}}, "structure": {"cell": {"a": 15.566, "b": 6.98, "c": 10.801, "beta": 122.36}, "sites": [["Bi", "8f", 0.0412, 0.2323, 0.4829], ["Bi", "8f", 0.1418, 0.3858, 0.8462], ["Ga", "8f", 0.1932, 0.1028, 0.3017], ["O", "8f", 0.0082, 0.3653, 0.88], ["O", "8f", 0.0942, 0.0259, 0.1156], ["O", "8f", 0.1335, 0.3068, 0.3359], ["O", "8f", 0.1861, 0.3561, 0.6849], ["O", "8f", 0.2128, 0.0905, 0.9326]], "relaxed_in": "r²SCAN", "starting_structure": "a calculated one from the Alexandria database"}, "ground_state": {"method": "r²SCAN", "program": "our DFT code", "energy_above_hull_meV_per_atom": 87, "magnetic_order": "none"}, "notes_on_the_results": {"notes": ["The remaining notes are on the crystal's structure and ground state.", "The ground state's Fermi level lies about 0.7 eV below a gap of about 2.3 eV, with 4 holes between them for every 32 atoms.", "By the formula's charges, its Bi has a partly filled s shell, so in the real crystal those ions may split into two valences and open a gap. In our tests BaBiO₃, SrBiO₃ and BiO₂ were metals with one Bi site, but had gaps in lower forms with two."]}, "run_times": {"this_property": ["Our DFT code, r²SCAN single point with Bader charges (32 atoms, 192 k-points): 39 s on 16 vCPUs (AMD EPYC)."]}}